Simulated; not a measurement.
{"formula": "Y6P3TeSe2", "space_group": "C2/m", "property": "relaxed structure and formation energy", "method": {"name": "r²SCAN", "program": "dft", "known_error": "On compounds other than oxides and halides in our tests, it missed measured formation enthalpies by 0.06 eV per atom and volumes by 1.6% on average. Its competing phases and elements may have used any of our builds. Put on one zero, their energies agreed within 0.13 meV per atom in nine of ten, but about one magnetic run in fifty ended in another state."}, "notes": ["A learned potential took the relaxation's first steps, and DFT finished it. No distortion of lower symmetry was looked for, except any that an order of spins or orbitals brings, so the crystal may be unstable against one.", "The values with spin–orbit coupling rest on a further run, with no atom moved. All the others leave it out.", "The hull is built from a list of measured and predicted phases of these elements, in the same method. Most of those were relaxed by a learned potential and then loosely by DFT, which in a few left the potential's cell as it was.", "In our tests the cohesive energies of 22 transition metals missed by 0.4 eV per atom on average, and a compound carries its elements' errors in proportion.", "The states at the Fermi level are averaged over about 0.1 eV.", "A label such as Y1 counts that element's sites, in the structure's order.", "Our list of phases has no other structure of this formula, so none was compared."], "values": {"formation_energy_eV_per_atom": -1.954, "energy_above_hull_meV_per_atom": 18, "cohesive_energy_eV_per_atom": 5.47, "band_gap_eV": 0.0, "states_at_fermi_level_per_eV_per_atom": 0.35, "unenhanced_sommerfeld_coefficient_mJ_per_K2_per_mol_of_atoms": 0.82, "density_g_per_cm3": 5.19, "volume_Å3_per_atom": 24.33, "magnetic_order": "none", "formation_energy_with_spin_orbit_eV_per_atom": -1.952, "band_gap_with_spin_orbit_eV": 0.0, "states_at_fermi_level_with_spin_orbit_per_eV_per_atom": 0.35, "dimensions_of_bonding": 3, "is_polar": false, "nearest_neighbours_Å": {"Y–P": 2.75, "Y–Se": 2.97, "Y–Te": 3.06}, "neighbours": {"Y1": "3 P at 2.81 Å and 3 Se (1 at 2.97 and 2 at 2.99 Å) [YP₃Se₃ octahedron, angles 85 to 93°]", "Y2": "3 P (1 at 2.75 and 2 at 2.82 Å), 2 Se at 3.00 Å and 1 Te at 3.06 Å [YP₃Se₂Te octahedron, angles 84 to 95°]", "Y3": "3 P (2 at 2.75 and 1 at 2.80 Å), 1 Se at 3.01 Å, 2 Te at 3.06 Å and 1 Y at 3.70 Å [YP₃SeTe₂ octahedron, angles 83 to 95°]", "P1": "6 Y (4 at 2.75 and 2 at 2.81 Å)", "P2": "6 Y at 2.75 to 2.82 Å", "Te": "6 Y at 3.06 Å", "Se": "6 Y at 2.97 to 3.01 Å"}, "lowest_mixture_of_other_formulas": [{"formula": "Y2PSe", "space_group": "R-3m", "share_of_atoms": 0.667, "formation_energy_eV_per_atom": -2.048, "structure_is_by_analogy": true}, {"formula": "Y2PTe", "space_group": "P6_3/mmc", "share_of_atoms": 0.333, "formation_energy_eV_per_atom": -1.819, "structure_is_by_analogy": true}], "energy_above_that_mixture_meV_per_atom": 18}, "structure": {"cell": {"a": 17.971, "b": 4.06, "c": 8.278, "beta": 104.78}, "sites": [["Y", "4i", 0.1619, 0, 0.0953], ["Y", "4i", 0.1759, 0, 0.5723], ["Y", "4i", 0.4954, 0, 0.7743], ["P", "2a", 0, 0, 0], ["P", "4i", 0.3343, 0, 0.6684], ["Te", "2c", 0, 0, 0.5], ["Se", "4i", 0.3323, 0, 0.1659]], "relaxed_in": "r²SCAN", "before_relaxation": {"source": "a calculated one from the Alexandria database", "space_group": "C2/m", "cell": {"a": 18.012, "b": 4.066, "c": 8.285, "beta": 104.88}, "sites": [["Y", "4i", 0.162, 0, 0.0949], ["Y", "4i", 0.1761, 0, 0.5723], ["Y", "4i", 0.495, 0, 0.7739], ["P", "2a", 0, 0, 0], ["P", "4i", 0.3344, 0, 0.6686], ["Te", "2c", 0, 0, 0.5], ["Se", "4i", 0.3326, 0, 0.1666]]}}, "notes_on_the_results": {"notes": ["Through its 3 P and 3 Se, Y1 shares edges with 12 Y, and corners with 6 Y (Y–P/Se–Y 178 to 180°). Through its 3 P, 1 Te and 2 Se, Y2 shares edges with 12 Y, and corners with 6 Y (Y–P/Se/Te–Y 178 to 180°). Through its 3 P, 2 Te and 1 Se, Y3 shares edges with 12 Y, and corners with 6 Y (Y–P/Se/Te–Y 178 to 180°).", "The formation energy is relative to hcp Y (ferromagnetic in r²SCAN, unlike the real metal; the moments lower that metal by about 40 meV per Y atom), black P (measured enthalpies usually start from red P or else from white P, which lies higher), trigonal Te and trigonal Se.", "No lower state came from starting with parallel spins."]}, "run_times": {"relaxation_and_ground_state": ["The learned potential PET-MAD, first guess at the structure, which DFT may not use (12 atoms): 13 s on 4 vCPUs (AMD EPYC).", "r²SCAN single point, 2 runs (12 atoms): 14 s (135 k-points, light settings) and 15 s (36 k-points, spin-polarised) on 4 vCPUs (AMD EPYC).", "r²SCAN single point, 3 runs (12 atoms): from 7 s (135 k-points, spin-polarised, light settings) to 19 s (288 k-points) on 16 vCPUs, summing to 36 s.", "r²SCAN relaxation (12 atoms, 135 k-points, 4 steps): 12 s on 16 vCPUs (AMD EPYC).", "r²SCAN single point with band energies (12 atoms, 160 k-points, bands at 225 k-points): 18 s on 16 vCPUs (AMD EPYC).", "r²SCAN single point with density of states (12 atoms, 80 k-points, 640-point k-mesh for the density of states): 10 s on 16 vCPUs (AMD EPYC).", "r²SCAN+SOC single point with density of states (12 atoms, 80 k-points, 640-point k-mesh for the density of states): 51 s on 16 vCPUs (AMD EPYC).", "Together these used 37 vCPU-minutes."]}}